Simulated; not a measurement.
{"formula": "Sr4Se3S", "space_group": "R-3m", "property": "effective masses", "method": {"name": "r²SCAN+rVV10 without spin–orbit coupling or phonons, as the bare bands' conductivity masses, averaged over each edge's carriers at 300 K", "program": "The DFT code and BoltzTraP2 26.3.1", "known_error": "In our tests against HSE06 with spin–orbit coupling, r²SCAN's mean masses were 8% off for the electrons of 12 semiconductors and 13% off for the holes of nine, which were mostly too light."}, "notes": ["A carrier's mass is the harmonic mean over directions.", "The distance to the next band is the least at one k-point, among the states within 0.1 eV of the edge.", "Spin–orbit coupling splits a degenerate valence top, and can make the holes' density-of-states mass lighter.", "Coordinates of k are in the reciprocal axes of the conventional cell.", "The remaining notes are on the crystal's structure and ground state.", "The gap in r²SCAN+rVV10 is typically 20 to 30% too narrow, by our tests."], "structure": {"cell": {"a": 4.373, "c": 42.869}, "sites": [["Sr", "6c", 0, 0, 0.127], ["Sr", "6c", 0, 0, 0.3757], ["Se", "3a", 0, 0, 0], ["Se", "6c", 0, 0, 0.2486], ["S", "3b", 0, 0, 0.5]], "relaxed_in": "r²SCAN+rVV10", "starting_structure": "a calculated one from the Materials Project"}, "values": {"electron_mass_mₑ": 0.4, "electron_density_of_states_mass_mₑ": 0.99, "effective_density_of_conduction_states_at_300_K_per_cm3": 2.5e+19, "conduction_bottom_at": "zone-boundary point k = (0, 0.5, 1)", "distance_to_the_next_conduction_band_eV": 0.87, "hole_mass_mₑ": 0.91, "hole_masses_by_direction_mₑ": {"in the ab plane": 0.84, "along c": 1.1}, "hole_density_of_states_mass_mₑ": 1.4, "effective_density_of_valence_states_at_300_K_per_cm3": 4.3e+19, "valence_top_at": "Γ", "distance_to_the_next_valence_band_eV": 0.0}, "ground_state": {"method": "r²SCAN+rVV10", "program": "dft", "energy_above_hull_meV_per_atom": 4, "magnetic_order": "none"}, "notes_on_the_results": {"notes": ["Two bands meet at the valence top."]}, "run_times": {"this_property": ["r²SCAN+rVV10 single point with band energies (8 atoms, 49 k-points, bands at 30 k-points): 7 s on 4 vCPUs (AMD EPYC).", "r²SCAN+rVV10 single point with band energies, 5 runs (8 atoms, 49 k-points): from 11 s (bands at 170 k-points) to 17 s (bands at 320 k-points) on 16 vCPUs (AMD EPYC), summing to 72 s.", "BoltzTraP2, band interpolation and Boltzmann transport (8 atoms, 7 bands, 665 irreducible k-points): 16 s on 4 vCPUs (AMD EPYC).", "Together these used 21 vCPU-minutes."]}}